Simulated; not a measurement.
{"formula": "CsOH·2H2O", "space_group": "Pca2_1", "property": "point defect", "of": {"defect": "O vacancy", "site": ["O", "4a", 0.197, 0.1921, 0.6934]}, "method": {"name": "DD-RSH-CAM supercell at one k-point, with the atoms held where r²SCAN left them after a search in PBEsol, and corrected for its size", "program": "VASP 6.6.1, with our DFT code for the band gap and the permittivities, and pydefect 0.10.1 for the correction", "known_error": "Seven anion vacancies' levels were 0.2 eV from measured ones on average."}, "notes": ["In our tests on nine oxides of Zn, Cd or main-group metals, DD-RSH-CAM's gap was always wider than the measured one, by 0.7 eV on average. So this gap may be too wide, and levels may lie nearer one edge or both than is given.", "The remaining notes are on the crystal's structure and ground state.", "The gap in r²SCAN is typically 20 to 30% too narrow, by our tests."], "caution": "Some of these results are doubtful; see the notes after them.", "values": {"host_band_gap_eV": 9.42, "stable_charges": [2, 0], "further_charges_may_be_stable": true, "transition_levels": [{"charges": "+2/0", "above_valence_band_eV": 6.07, "below_conduction_band_eV": 3.35}]}, "structure": {"cell": {"a": 13.205, "b": 6.745, "c": 9.038}, "sites": [["Cs", "4a", 0.0797, 0.0623, 0], ["Cs", "4a", 0.154, 0.4028, 0.3882], ["O", "4a", 0.0093, 0.3114, 0.6728], ["O", "4a", 0.0597, 0.6843, 0.7395], ["O", "4a", 0.1255, 0.5251, 0.0047], ["O", "4a", 0.1448, 0.8955, 0.3614], ["O", "4a", 0.197, 0.1921, 0.6934], ["O", "4a", 0.2287, 0.8069, 0.6252], ["H", "4a", 0.0341, 0.7507, 0.2454], ["H", "4a", 0.0439, 0.5447, 0.7108], ["H", "4a", 0.0719, 0.5864, 0.0708], ["H", "4a", 0.108, 0.5795, 0.9071], ["H", "4a", 0.1267, 0.7213, 0.692], ["H", "4a", 0.1232, 0.2265, 0.686], ["H", "4a", 0.1777, 0.8663, 0.4588], ["H", "4a", 0.1962, 0.8669, 0.2844], ["H", "4a", 0.2051, 0.0529, 0.6644], ["H", "4a", 0.2246, 0.707, 0.0889]], "relaxed_in": "r²SCAN", "starting_structure": "a measured one from the Crystallography Open Database"}, "ground_state": {"method": "r²SCAN", "program": "our DFT code", "energy_above_hull_meV_per_atom": 0, "magnetic_order": "none"}, "notes_on_the_results": {"notes": ["Charges from +2 to 0 were calculated, in a supercell of 144 atoms whose images lie 11.3 Å apart. There, at one mean-value k-point, away from Γ, VASP relaxed nine defect structures with PBEsol, and then, with r²SCAN, the best at each charge that the defect held. A relaxation stops, often at its first step in the second functional, once it is predicted to gain under 4 meV more in the first or 8 meV in the second, and that gain is counted. One that runs out of steps may have up to 50 meV left. The size correction (after Kumagai and Oba) uses a static permittivity of 6.6 to 10.0 by axis. Of three sites it is on the one that is lowest at a charge of +2, by 0.14 and 0.21 eV in PBEsol. Its other charges were started only there, and on another site its levels may differ. Of the six sites that O has, only three were calculated.", "VASP then ran DD-RSH-CAM on three of the defect's structures and on the perfect cell, with the atoms held. Those are the states that were stable in r²SCAN or might become so, and the hybrid hasn't tested any other charge. The valence-band top is the perfect cell's highest level, moved by r²SCAN's step from its k-point to the true top, and the gap of 9.4 eV is DD-RSH-CAM's by our DFT code. DD-RSH-CAM's share of exact exchange falls from 100% at short range to 42% at long range, which is the inverse of the crystal's electronic permittivity, and is half way between at 0.4 Å.", "As the Fermi level rises through the gap, the defect's charge goes from +2 to 0. (+2/0) lies 6.07 eV above the valence-band top and 3.35 eV below the conduction-band bottom. It takes more than one electron at once (negative U), and there the charge +1 lies 1.32 eV higher. No negative state was found to be stable in the gap.", "Counting from the valence-band top, the study from r²SCAN's energies, in HSE06's gap of 6.4 eV, has (+2/0) at 3.60 eV. That puts (+2/0) 2.83 eV below HSE06's conduction-band bottom.", "At a charge of +2, its 2 nearest H (at first 0.99 Å away) move by 0.4 to 0.7 Å outwards. At a charge of 0, its 2 nearest H (at first 0.99 Å away) move about 0.55 Å inwards.", "At a charge of +2, DD-RSH-CAM leaves a force of 1.8 eV/Å, net of any in the perfect cell, on an atom, so that state might gain up to some tenths of an eV by relaxing.", "No run was made at a negative charge, since the search stops where PBEsol shows no level of the defect's own for more electrons, so such a state isn't ruled out."]}, "run_times": {"this_property": ["Our DFT code, r²SCAN DFPT permittivity and Born charges with their ground state (72 atoms, 12 k-points, further k-points of its own for the field's response): 54 s on 16 vCPUs (Intel Xeon).", "Our DFT code, RPA@r²SCAN dielectric matrix at one q-point with its ground state (72 atoms, 2 k-points, 3,358 empty bands, 100 eV screening cutoff): 6.3 min on 16 vCPUs (Intel Xeon).", "Our DFT code, DD-RSH-CAM single point (72 atoms, 8 k-points): 2.3 min on 32 vCPUs (Intel Xeon).", "Our DFT code, r²SCAN single point (72 atoms, 12 k-points): 23 s on 16 vCPUs (Intel Xeon).", "Our DFT code, HSE06 single point (72 atoms, 8 k-points): 76 s on 32 vCPUs (AMD EPYC).", "Our DFT code, r²SCAN single point with band energies (72 atoms, 32 k-points, bands at 4 k-points): 21 s on 16 vCPUs (Intel Xeon).", "Our DFT code, r²SCAN DFPT Γ-point phonons, permittivity and Born charges with their ground state (72 atoms, 12 k-points, further k-points of its own for the field's response): 4.8 min on 16 vCPUs (Intel Xeon).", "pydefect, finite-size charge corrections, 10 runs: 2 to 4 s each on 4 vCPUs (AMD EPYC), summing to 30 s.", "Its runs, timed or not, include those on the perfect crystal, and the semilocal search for the defect's structures."]}}